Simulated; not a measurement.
{"material": "amorphous SiO₂/largely crystalline HfO₂ with an oxide layer of 50% Al and 50% La", "family": "dipole layers between amorphous silica and largely crystalline hafnia", "design": {"dopant": "Al", "codopant": "La", "share": 50}, "added_cations_1e14_per_cm2": {"Al": 3.63, "La": 3.63}, "method": "Learned potentials made this structure. NEP89 quenched the two films, and PET-MAD relaxed them, and then, with every mass set to 25 u, melted the middle of the stack at 5000 K, held it at 3200 K for 4.5 ps, cooled it to 1400 K in 9 ps and then to 100 K, and relaxed it. r²SCAN at 500 eV (PAW, Γ point, dipole correction) then relaxed it for up to 12 steps, towards 0.12 eV/Å. Atoms tagged 0 stayed where the potentials put them, and those tagged 2 moved as one body. The undoped stacks' and crystalline oxides' values were calculated beforehand in the DFT code, with the same PAW files. A threshold shift is the vacuum step of a blank, which is the same stack with a layer of HfO₂, less this stack's.", "check_against_measurements": "This method missed its check: for six elements, differences between mean shifts were 0.32 V off, where 0.25 was allowed and predicting no change gives 0.44. That supports a large change's direction, and not its size. The other quantities are unchecked. Measured with Al alone, in other stacks: +40 mV for each 10¹⁴/cm² (Suarez-Segovia et al., IEEE Electron Device Letters), and +0.12 V for 0.56 nm of its oxide (Zheng et al., IEEE Transactions on Electron Devices, 2022).", "limits": "There is no silicon channel, gate metal or fixed charge, and the layer was put at the interface by hand. The potentials have no explicit long-range electrostatics. PET-MAD's energies favour large dipoles more than r²SCAN's do, so it probably exaggerates differences between layers. The slab's free faces can set its gap. The melt's height is fixed by an assumed volume for each oxide, which the added thickness mostly repeats.", "note": "This is one small glass. Its step scatters from glass to glass by 0.6 to 1.2 V, depending on the layer, so only the mean of many is a prediction. A state's shares are as the DFT code divides it among the atoms, and another division would give other shares.", "zero_of_the_shifts": "The blank only adds HfO₂ to HfO₂, which should shift nothing, yet its vacuum step lies 0.26 ± 0.05 V from that of the stack with no layer, for an unknown cause. So the zero of these shifts is unsure by about that much, and those from the blank were mostly more negative than the measured ones.", "threshold_shift_of_all_cells_V": {"mean": -0.405, "standard_error": 0.08, "cells": 128, "mean_from_the_stack_with_no_layer": -0.14}, "r2SCAN": {"vacuum_step_hafnia_less_silica_eV": -1.523, "slab_gap_eV": 4.491, "highest_filled_state_shares": {"Si": 0.0, "O": 0.95, "Hf": 0.05, "La": 0.0, "Al": 0.0}, "lowest_empty_state_shares": {"Si": 0.0, "O": 0.4, "Hf": 0.58, "La": 0.01, "Al": 0.01}, "threshold_shift_V": 0.014, "largest_force_left_eV_per_angstrom": 0.044, "dopants": {"Al": {"effective_coordination_number": 3.95, "oxygen_bond_angstrom": 1.787, "share_of_its_oxygens_on_Si": 0.46, "share_of_its_oxygens_on_Hf": 0.31}, "La": {"effective_coordination_number": 5.78, "oxygen_bond_angstrom": 2.449, "share_of_its_oxygens_on_Si": 0.5, "share_of_its_oxygens_on_Hf": 0.5}}, "Si_O_Si_bridges": 41, "oxygens_on_one_Si": 13, "O_O_bonds": 0}, "structure_from_the_learned_potentials": {"cell_angstrom": [10.5, 10.5, 29.0], "elements": "Si O O O O O O Si O Si O O Si O Si Si O O O O O O O Si O Si Si Si O Si O O Si O Si O O O Si Si O O O O O O Si Si O O O O O O Si Si O O O O O Si Si O O O O Si O Si O Si O Hf Hf O Hf Hf Hf O O Hf Hf O O Hf Hf O Hf O O O O O O O Hf O Hf Hf O O O Hf O O O O O O Hf O O Hf O O O Hf O O O Hf O O O Hf O Hf O O O O O O O Hf Hf O Hf Hf O O O O O O O O La Al La O La O O Al La O O Al O O Al O", "tags": "00010101010100010110011010101001110000010110100111100011001011001011111012222121222122121121212221111221221122111111122222211221112121211221211111111111111111111111", "positions_angstrom": [[4.192, 7.309, 6.249], [10.113, 2.678, 6.925], [5.676, 0.878, 5.127], [6.035, 4.829, 11.974], [7.445, 2.252, 6.633], [8.019, 7.767, 13.846], [2.158, 2.069, 6.404], [8.602, 8.875, 12.887], [2.629, 6.923, 6.022], [3.065, 2.823, 12.39], [1.363, 6.406, 8.35], [5.688, 8.608, 10.041], [7.486, 5.762, 8.584], [6.693, 7.176, 8.47], [5.198, 10.013, 5.946], [7.142, 9.408, 10.036], [8.448, 8.192, 6.383], [7.706, 5.222, 10.063], [1.002, 5.356, 10.759], [10.499, 6.681, 5.982], [5.989, 3.708, 5.259], [3.238, 2.822, 10.762], [3.133, 7.118, 10.273], [3.377, 1.341, 7.199], [9.292, 4.593, 15.04], [1.363, 6.176, 6.722], [9.113, 3.515, 13.908], [5.959, 2.256, 6.009], [8.513, 10.445, 13.391], [1.162, 3.162, 7.085], [6.44, 9.789, 6.967], [0.666, 6.157, 13.195], [1.927, 6.281, 9.829], [2.479, 2.059, 17.878], [8.837, 1.728, 7.23], [5.156, 6.067, 5.89], [8.263, 9.516, 8.786], [6.666, 4.734, 7.629], [5.213, 7.354, 9.087], [5.054, 5.044, 13.205], [4.788, 8.552, 5.343], [6.422, 3.043, 10.011], [5.175, 5.698, 9.691], [4.737, 2.256, 7.109], [6.609, 0.45, 10.124], [1.644, 3.34, 8.641], [6.424, 5.077, 6.035], [7.528, 1.802, 10.04], [9.712, 4.084, 12.473], [7.643, 2.841, 13.743], [2.957, 1.299, 12.997], [8.926, 6.031, 7.9], [8.643, 1.626, 8.837], [3.774, 10.405, 6.615], [6.219, 4.628, 10.417], [0.638, 4.836, 12.29], [4.245, 7.67, 7.847], [7.83, 5.786, 5.535], [8.022, 8.927, 11.341], [1.404, 4.589, 6.399], [2.235, 8.085, 13.925], [0.689, 7.635, 13.896], [8.938, 6.659, 6.389], [8.978, 0.225, 6.617], [1.67, 3.633, 12.697], [2.813, 1.052, 8.697], [4.498, 9.081, 13.683], [2.131, 2.148, 9.71], [1.01, 1.486, 10.647], [3.816, 7.698, 14.098], [8.306, 1.734, 11.457], [8.029, 9.513, 7.175], [7.145, 4.559, 16.867], [9.521, 1.63, 23.446], [4.273, 9.464, 22.345], [0.774, 8.025, 23.87], [6.022, 1.629, 23.447], [0.841, 3.316, 18.682], [9.521, 6.88, 23.445], [4.247, 9.864, 20.102], [2.523, 8.347, 22.053], [7.771, 9.467, 22.348], [2.522, 6.876, 23.442], [2.389, 4.585, 18.382], [0.769, 5.584, 23.812], [0.772, 4.213, 22.344], [0.704, 8.416, 18.512], [7.767, 5.586, 23.819], [4.15, 3.428, 18.414], [0.844, 1.768, 20.011], [7.773, 2.779, 23.872], [4.206, 1.841, 19.811], [6.022, 3.099, 22.057], [3.812, 0.632, 15.616], [7.773, 8.028, 23.873], [4.271, 8.025, 23.871], [7.77, 4.216, 22.347], [9.476, 7.273, 18.102], [7.807, 8.601, 18.555], [6.038, 0.799, 19.688], [0.8, 0.601, 15.817], [2.522, 3.097, 22.052], [4.27, 2.776, 23.871], [2.603, 0.599, 19.74], [7.767, 0.337, 23.821], [9.51, 0.377, 21.861], [10.028, 2.223, 14.381], [7.675, 7.11, 19.92], [0.774, 2.775, 23.87], [2.517, 0.372, 21.86], [2.617, 6.066, 19.758], [7.831, 9.796, 20.239], [4.274, 4.482, 20.285], [8.027, 3.142, 18.032], [8.08, 1.858, 16.371], [0.816, 9.688, 20.142], [9.676, 4.491, 18.199], [0.772, 9.463, 22.344], [9.521, 8.351, 22.057], [6.017, 0.376, 21.861], [0.769, 0.334, 23.814], [4.272, 4.214, 22.344], [2.518, 5.622, 21.859], [7.946, 1.774, 19.64], [9.499, 9.781, 18.199], [6.022, 6.877, 23.446], [6.016, 5.626, 21.859], [5.982, 5.934, 19.867], [5.993, 2.424, 18.167], [4.969, 5.371, 18.243], [4.272, 0.334, 23.816], [0.709, 7.007, 19.978], [6.023, 8.35, 22.057], [4.362, 7.16, 19.932], [9.51, 5.626, 21.86], [9.445, 5.843, 19.724], [9.602, 0.622, 19.722], [9.522, 3.101, 22.057], [2.522, 1.627, 23.444], [5.464, 5.647, 16.364], [4.272, 5.583, 23.815], [2.363, 7.351, 18.139], [7.692, 4.536, 20.011], [0.64, 4.495, 20.285], [6.586, 7.362, 17.339], [5.784, 1.017, 13.53], [6.259, 9.977, 18.199], [4.261, 7.223, 15.624], [0.363, 0.824, 12.674], [7.41, 1.274, 12.915], [8.636, 6.548, 15.749], [9.986, 1.999, 17.847], [5.956, 2.455, 15.491], [10.325, 8.709, 12.892], [4.15, 6.383, 13.161], [4.221, 0.275, 13.892], [4.327, 8.556, 17.852], [0.098, 7.629, 15.37], [2.307, 9.994, 17.95], [9.82, 1.506, 16.071], [5.984, 5.028, 14.512], [4.384, 3.88, 16.391], [2.336, 0.741, 16.598], [4.186, 3.644, 13.22]]}, "structure_after_r2SCAN": {"cell_angstrom": [10.5, 10.5, 29.0], "elements": "Si O O O O O O Si O Si O O Si O Si Si O O O O O O O Si O Si Si Si O Si O O Si O Si O O O Si Si O O O O O O Si Si O O O O O O Si Si O O O O O Si Si O O O O Si O Si O Si O Hf Hf O Hf Hf Hf O O Hf Hf O O Hf Hf O Hf O O O O O O O Hf O Hf Hf O O O Hf O O O O O O Hf O O Hf O O O Hf O O O Hf O O O Hf O Hf O O O O O O O Hf Hf O Hf Hf O O O O O O O O La Al La O La O O Al La O O Al O O Al O", "tags": "00010101010100010110011010101001110000010110100111100011001011001011111012222121222122121121212221111221221122111111122222211221112121211221211111111111111111111111", "positions_angstrom": [[4.192, 7.309, 6.249], [10.113, 2.678, 6.925], [5.676, 0.878, 5.127], [5.882, 4.993, 11.906], [7.445, 2.252, 6.633], [7.859, 7.991, 13.894], [2.158, 2.069, 6.404], [8.431, 9.091, 12.919], [2.629, 6.923, 6.022], [2.894, 3.086, 12.35], [1.363, 6.406, 8.35], [5.679, 8.631, 10.015], [7.486, 5.762, 8.584], [6.693, 7.176, 8.47], [5.198, 10.013, 5.946], [7.105, 9.463, 10.008], [8.448, 8.192, 6.383], [7.658, 5.236, 10.07], [0.964, 5.702, 10.789], [10.499, 6.681, 5.982], [5.989, 3.708, 5.259], [3.168, 2.956, 10.746], [3.207, 7.266, 10.203], [3.377, 1.341, 7.199], [9.1, 4.848, 14.927], [1.363, 6.176, 6.722], [8.896, 3.848, 13.723], [5.959, 2.256, 6.009], [8.296, 10.649, 13.433], [1.162, 3.162, 7.085], [6.44, 9.789, 6.967], [0.559, 6.397, 13.254], [1.954, 6.48, 9.812], [2.248, 2.638, 17.652], [8.837, 1.728, 7.23], [5.156, 6.067, 5.89], [8.263, 9.516, 8.786], [6.666, 4.734, 7.629], [5.213, 7.354, 9.087], [4.874, 5.365, 13.073], [4.788, 8.552, 5.343], [6.373, 3.076, 10.015], [5.122, 5.701, 9.611], [4.737, 2.256, 7.109], [6.571, 0.505, 10.047], [1.644, 3.34, 8.641], [6.424, 5.077, 6.035], [7.497, 1.846, 10.009], [9.534, 4.466, 12.334], [7.422, 3.199, 13.524], [2.788, 1.6, 13.019], [8.926, 6.031, 7.9], [8.643, 1.626, 8.837], [3.774, 10.405, 6.615], [6.154, 4.663, 10.383], [0.506, 5.136, 12.259], [4.245, 7.67, 7.847], [7.83, 5.786, 5.535], [7.933, 9.062, 11.361], [1.404, 4.589, 6.399], [2.078, 8.457, 13.689], [0.569, 7.918, 13.856], [8.938, 6.659, 6.389], [8.978, 0.225, 6.617], [1.479, 3.868, 12.6], [2.813, 1.052, 8.697], [4.358, 9.444, 13.439], [2.131, 2.167, 9.703], [1.004, 1.52, 10.637], [3.658, 8.077, 13.862], [8.258, 1.818, 11.439], [8.029, 9.513, 7.175], [6.935, 5.124, 16.72], [9.268, 2.3, 23.239], [4.02, 10.133, 22.138], [0.521, 8.694, 23.662], [5.769, 2.298, 23.24], [0.602, 3.931, 18.481], [9.268, 7.549, 23.238], [4.011, 10.508, 19.902], [2.27, 9.016, 21.846], [7.518, 10.136, 22.141], [2.269, 7.546, 23.235], [2.152, 5.178, 18.204], [0.515, 6.253, 23.605], [0.519, 4.882, 22.136], [0.481, 9.014, 18.316], [7.514, 6.256, 23.612], [3.908, 4.028, 18.219], [0.608, 2.4, 19.814], [7.52, 3.448, 23.665], [3.951, 2.479, 19.631], [5.769, 3.768, 21.85], [3.619, 0.917, 15.563], [7.52, 8.697, 23.666], [4.018, 8.694, 23.664], [7.517, 4.886, 22.139], [9.236, 7.878, 17.948], [7.562, 9.212, 18.361], [5.788, 1.413, 19.484], [0.579, 1.076, 15.671], [2.269, 3.766, 21.844], [4.017, 3.445, 23.664], [2.368, 1.222, 19.554], [7.514, 1.006, 23.614], [9.257, 1.047, 21.654], [9.754, 2.513, 14.167], [7.444, 7.754, 19.757], [0.521, 3.444, 23.663], [2.264, 1.042, 21.653], [2.424, 6.695, 19.541], [7.586, 10.43, 20.027], [4.029, 5.138, 20.084], [7.805, 3.699, 17.844], [7.845, 2.361, 16.222], [0.548, 10.316, 19.947], [9.427, 5.106, 17.986], [0.519, 10.132, 22.137], [9.267, 9.02, 21.85], [5.764, 1.045, 21.654], [0.515, 1.003, 23.607], [4.019, 4.883, 22.137], [2.265, 6.292, 21.652], [7.722, 2.392, 19.46], [9.257, 10.391, 17.977], [5.769, 7.546, 23.238], [5.763, 6.295, 21.652], [5.758, 6.574, 19.638], [5.763, 3.003, 17.994], [4.71, 5.964, 18.036], [4.019, 1.003, 23.609], [0.493, 7.627, 19.779], [5.77, 9.019, 21.85], [4.154, 7.806, 19.7], [9.256, 6.296, 21.653], [9.211, 6.463, 19.54], [9.375, 1.228, 19.515], [9.268, 3.77, 21.85], [2.269, 2.297, 23.237], [5.26, 6.187, 16.176], [4.018, 6.252, 23.608], [2.143, 7.954, 17.932], [7.454, 5.173, 19.818], [0.368, 5.114, 20.075], [6.341, 7.91, 17.214], [5.632, 1.353, 13.504], [6.012, 10.579, 18.0], [4.053, 7.699, 15.416], [0.222, 0.992, 12.649], [7.279, 1.521, 12.902], [8.591, 6.829, 15.76], [9.767, 2.583, 17.648], [5.743, 2.964, 15.318], [10.14, 8.94, 12.887], [4.002, 6.726, 12.981], [4.078, 0.6, 13.837], [4.102, 9.178, 17.574], [0.066, 7.977, 15.361], [2.046, 10.574, 17.811], [9.581, 1.971, 15.92], [5.793, 5.412, 14.384], [4.17, 4.418, 16.216], [2.109, 1.261, 16.448], [3.968, 3.99, 13.166]]}, "run_times": ["melt and quench of 2 cells with the learned potential PET-MAD, 64 runs (164 atoms): 2,289 to 4,539 s each on 4 vCPUs (AMD EPYC, Intel Xeon).", "r²SCAN relaxation, 128 runs (164 atoms): 127 to 995 s each on 16 vCPUs (AMD EPYC, Intel Xeon).", "HSE06 single point, 4 runs (164 atoms): 463 to 758 s each on 16 vCPUs (AMD EPYC)."]}